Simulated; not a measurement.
{"formula": "SrIr2Ga2B", "space_group": "P4/mmm", "property": "Mössbauer parameters", "of": {"nucleus": "193Ir"}, "method": {"name": "r²SCAN", "program": "dft", "known_error": "These runs use's own PAW data, which differ from the ground state's."}, "notes": ["Spin–orbit coupling is left out, which can move the gradients at and beside Ir. In our tests it moved some heavy elements' by next to nothing, and Bi's in Bi₂Se₃ by over half."], "structure": {"cell": {"a": 4.16, "c": 5.85}, "sites": [["Sr", "1a", 0, 0, 0], ["Ir", "2e", 0, 0.5, 0.5], ["Ga", "2h", 0.5, 0.5, 0.2257], ["B", "1b", 0, 0, 0.5]], "relaxed_in": "r²SCAN", "starting_structure": "a calculated one from the Alexandria database"}, "values": {"sites": {"Ir": {"isomer_shift_mm_per_s": -0.45, "quadrupole_splitting_mm_per_s": 3.37, "Vzz_1e21_V_per_m2": 21.8, "asymmetry": 0.05, "Vzz_axis": "at right angles to c"}}}, "ground_state": {"method": "r²SCAN", "program": "dft", "energy_above_hull_meV_per_atom": 81, "magnetic_order": "none"}, "notes_on_the_results": {"notes": ["The parameters are for atoms at rest. Velocities are for the γ ray of 73 keV. The splitting has the sign of eQVzz, for the ground level's tabulated quadrupole moment Q of +751 mb (Stone, IAEA, INDC(NDS)-0833, 2021).", "By Löwdin's projections in the DFT code, Ir's d orbitals hold 7.91 electrons, and dxy + dx²−y² − (dxz + dyz)/2 − dz² is +0.03, with z along the axis of Vzz. These counts move charge from anions to cations, so they compare only between sites with like neighbours, and to about 0.03 electron. A positive imbalance makes Vzz more positive, but uneven p orbitals, which aren't counted, often outweigh it.", "The isomer shift is against Ir metal, from the density at the nucleus by a straight line that is fitted to the measured shifts of 7 sites. So few sites make the known error itself unsure, and five of them are complex ions, which we calculated in salts of our own choice."]}, "run_times": {"this_property": ["r²SCAN single point with electric field gradients (6 atoms, 3,920 k-points): 81 s on 4 vCPUs (Intel Xeon).", "r²SCAN single point with electric field gradients on a coarser k-mesh as a check (6 atoms, 1,792 k-points): 11 s on 4 vCPUs (Intel Xeon).", "r²SCAN single point (6 atoms, 864 k-points): 14 s on 4 vCPUs (Intel Xeon).", "Together these used 7.1 vCPU-minutes."]}}